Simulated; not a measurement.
{"formula": "Nb4Ni5Sn5", "space_group": "I-4", "property": "Bader charges", "method": {"name": "r²SCAN, with Bader's analysis of the density", "program": "our DFT code", "known_error": "In our tests on over 100 crystals, our DFT code's and VASP's mean charges of an element differed by 0.01 e in the median, and by about 0.3 e at most, in perchlorates, where our DFT code's match a calculation with all the electrons."}, "notes": ["Sites are numbered by element in the order of the structure's list, and are given only where an element's atoms differ by 0.05 e or more.", "A Bader charge is not an oxidation state: in a salt it's usually smaller, and in an alloy it also counts how the atoms share the space.", "Our own script averages the atoms' charges, and gives any maximum of the density on a bond between two like atoms of a non-metal or metalloid to those atoms.", "The values leave out spin–orbit coupling.", "The remaining notes are on the crystal's structure and ground state.", "In an intermetallic compound, boride, carbide or silicide of a transition metal, the gap in r²SCAN can be too wide as well as too narrow."], "values": {"mean_charges_e": {"Nb": 1.16, "Ni": -0.94, "Sn": 0.01}, "charges_of_unlike_sites_e": {"Ni1": -1.05, "Ni2": -0.91}, "mean_basin_volumes_Å3": {"Nb": 15.6, "Ni": 16.4, "Sn": 23.2}}, "structure": {"cell": {"a": 9.359, "c": 5.948}, "sites": [["Nb", "8g", 0.098, 0.1994, 0.2544], ["Ni", "2a", 0, 0, 0], ["Ni", "8g", 0.1073, 0.7132, 0.4772], ["Sn", "2c", 0, 0.5, 0.25], ["Sn", "8g", 0.09, 0.2193, 0.7568]], "relaxed_in": "r²SCAN", "starting_structure": "a calculated one from the Open Quantum Materials Database"}, "ground_state": {"method": "r²SCAN", "program": "our DFT code", "energy_above_hull_meV_per_atom": 0, "magnetic_order": "none"}, "run_times": {"this_property": ["Our DFT code, r²SCAN single point with Bader charges (14 atoms, 160 k-points): 98 s on 4 vCPUs (AMD EPYC)."]}}